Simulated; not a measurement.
{"formula": "CdIn4As4S", "space_group": "R3m", "property": "point defect", "of": {"defect": "Li on Cd's site"}, "method": {"name": "HSE06 supercell at one k-point, with the atoms held where r²SCAN+rVV10 left them after a search in PBEsol, and corrected for its size", "program": "VASP 6.6.1, with our DFT code for the band gap and the permittivities, our DFT code for the step to the valence-band top, and pydefect 0.10.1 for the correction", "known_error": "Only two deep acceptors' levels were checked, which were 0.06 and 0.13 eV deeper than measured. Any check of this hybrid's levels against measurement, here or in the notes, used r²SCAN's step from the supercell's highest filled level to the valence-band top. None was repeated with the hybrid's own step, which is used here. That step is calculated in our DFT code, and is taken to be the same in VASP."}, "notes": ["Charges from +1 to −1 were calculated, in a supercell of 70 atoms whose images lie 11.3 Å apart. There, at one mean-value k-point, away from Γ, VASP relaxed eight defect structures with PBEsol, and then, with r²SCAN+rVV10, the best at each charge that the defect held. A relaxation stops, often at its first step in the second functional, once it is predicted to gain under 4 meV more in the first or 8 meV in the second, and that gain is counted. One that runs out of steps may have up to 50 meV left. The size correction (after Kumagai and Oba) uses a static permittivity of 12.6 to 12.9 by axis, from our DFT code's perturbation theory with r²SCAN. That functional gives this crystal a direct gap of only 0.19 eV, so the permittivity is a rough one, from a coarse k-mesh that avoids the points of high symmetry.", "Only the nearest neighbours are listed, so longer bonds may be left out.", "A shallow level's depth isn't the hybrid's own, since the model takes its mass and permittivity from the study in r²SCAN."], "caution": "The crystal's structure or ground state is in some doubt; see the notes after the results.", "structure": {"cell": {"a": 4.275, "c": 52.262}, "sites": [["Cd", "3a", 0, 0, 0], ["In", "3a", 0, 0, 0.1996], ["In", "3a", 0, 0, 0.3983], ["In", "3a", 0, 0, 0.6003], ["In", "3a", 0, 0, 0.7988], ["As", "3a", 0, 0, 0.1489], ["As", "3a", 0, 0, 0.5496], ["As", "3a", 0, 0, 0.7481], ["As", "3a", 0, 0, 0.9504], ["S", "3a", 0, 0, 0.3504]], "relaxed_in": "r²SCAN+rVV10", "starting_structure": "a calculated one from the Materials Project"}, "values": {"host_band_gap_eV": 0.47, "stable_charges": [0, -1], "transition_levels": [{"charges": "0/-1", "above_valence_band_eV": 0.04, "below_conduction_band_eV": 0.44, "kind": "shallow acceptor"}]}, "ground_state": {"method": "r²SCAN+rVV10", "program": "our DFT code", "energy_above_hull_meV_per_atom": 13, "magnetic_order": "none"}, "notes_on_the_results": {"notes": ["VASP then ran HSE06 on three of the defect's structures and on the perfect cell, with the atoms held. Those are the states that were stable in r²SCAN or might become so, and the hybrid hasn't tested any other charge. The valence-band top is the perfect cell's highest level, moved by HSE06's own step from its k-point to the true top, and the gap of 0.5 eV is HSE06's by our DFT code. The step from the perfect cell's highest filled level to the valence-band top is 0.24 eV, by two HSE06 runs in our DFT code on r²SCAN+rVV10's structures: the perfect supercell at its one k-point, and the crystal's own cell on a k-mesh. Having only one k-point shifts that level, usually downwards through the exact exchange, and counting the step from it cancels that error.", "As the Fermi level rises through the gap, the defect's charge goes from 0 to −1. (0/−1) is shallow: no deeper state of its hole was found, and a hydrogen-like model with a calculated band mass of 0.44 free-electron masses binds it by roughly 0.036 eV. No positive state was found to be stable in the gap (though the crossing (+1/−1) lies only 0.13 eV inside the valence band).", "Counting from the valence-band top, the study from r²SCAN+rVV10's energies, in the same gap, has (0/−1) shallow, about 0.036 eV from the valence-band top by a hydrogen-like model.", "At a charge of −1, it has 3 S at 2.53 Å and 1 As at 2.57 Å, where Cd had 1 As at 2.59 Å and 3 S at 2.62 Å.", "The remaining notes are on the crystal's structure and ground state.", "In r²SCAN+rVV10, a gap as narrow as this crystal's is often half the real one, or less."]}, "run_times": {"this_property": ["Our DFT code, r²SCAN single point, 2 runs (10 atoms): 8 s (49 k-points) and 16 s (169 k-points) on 4 vCPUs (AMD EPYC).", "Our DFT code, r²SCAN single point with band energies, 4 runs (10 atoms, 100 k-points): from 12 s (bands at 8 k-points) to 32 s (bands at 55 k-points) on 4 vCPUs, summing to 70 s.", "Our DFT code, HSE06 single point (10 atoms, 64 k-points): 59 s on 16 vCPUs (AMD EPYC).", "Our DFT code, HSE06 single point with band energies (10 atoms, 64 k-points, bands at 3 k-points): 1.8 min on 16 vCPUs (AMD EPYC).", "Our DFT code, r²SCAN DFPT permittivity and Born charges with their ground state (10 atoms, 25 k-points): 3.0 min on 4 vCPUs (AMD EPYC 9R45).", "Our DFT code, r²SCAN DFPT Γ-point phonons with their ground state (10 atoms, 25 k-points): 42 min on 4 vCPUs (Intel Xeon 6975P-C).", "pydefect, finite-size charge corrections, 11 runs: 2 to 3 s each on 4 vCPUs (AMD EPYC), summing to 25 s.", "Our DFT code, HSE06 single point of the perfect supercell for the step to the valence-band top (70 atoms, 1 k-point): 76 s on 16 vCPUs (Intel Xeon).", "Our DFT code, HSE06 single point with band edges for the step to the valence-band top (10 atoms, 98 k-points): 51 s on 16 vCPUs (Intel Xeon).", "Its runs, timed or not, include those on the perfect crystal, and the semilocal search for the defect's structures."]}}